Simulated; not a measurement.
{"formula": "Ag2InGaS4", "space_group": "I-4", "property": "point defect", "of": {"defect": "Mg on Ga's site"}, "method": {"name": "r²SCAN supercell at one k-point, searched from several starting structures in PBEsol, corrected for its size, and set against HSE06's band edges", "program": "VASP 6.6.1, with our DFT code for the band edges and the permittivity, and pydefect 0.10.1 for the correction", "known_error": "Twenty-four acceptors' levels were 0.26 eV from measured ones on average, and mostly too deep; formation energies were 0.5 eV off for Schottky and Frenkel pairs, nearly all in halides, and a like calculation of neutral oxygen vacancies was 0.8 eV off."}, "notes": ["Charges from +3 to −1 were calculated, in a supercell of 48 atoms whose images lie 10.7 Å apart. There, at one mean-value k-point, away from Γ, VASP relaxed 14 defect structures with PBEsol, and then, with r²SCAN, the best at each charge that the defect held. A relaxation stops, often at its first step in the second functional, once it is predicted to gain under 4 meV more in the first or 8 meV in the second, and that gain is counted. One that runs out of steps may have up to 50 meV left. The size correction (after Kumagai and Oba) uses a static permittivity of 9.3 to 9.5 by axis.", "The remaining notes are on the crystal's structure and ground state.", "r²SCAN puts Cu's and Ag's filled d levels too high, so such a compound's gap is typically 0.6 to 1.1 eV too narrow, and can close."], "caution": "Some of these results are doubtful; see the notes after them.", "structure": {"cell": {"a": 5.823, "c": 10.873}, "sites": [["Ag", "2a", 0, 0, 0], ["Ag", "2c", 0, 0.5, 0.25], ["In", "2b", 0, 0, 0.5], ["Ga", "2d", 0, 0.5, 0.75], ["S", "8g", 0.2244, 0.2653, 0.6316]], "relaxed_in": "r²SCAN", "starting_structure": "a calculated one from the Materials Project"}, "values": {"host_band_gap_eV": 1.83, "stable_charges": [0, -1], "transition_levels": [{"charges": "0/-1", "above_valence_band_eV": 0.1, "below_conduction_band_eV": 1.73, "kind": "probably a shallow acceptor"}], "formation_energy_with_fermi_level_at_valence_band_top_eV": {"0": 1.23, "-1": 1.33}, "formation_energy_with_fermi_level_in_mid_gap_eV": 0.42, "growth_for_these_energies": {"favours_the_defect": "most", "chemical_potentials_from_elements_at_0_K_eV": {"Mg": -3.32, "Ga": -2.29}, "in_equilibrium_with": ["solid AgGaS₂ from the Materials Project", "solid AgS₂ (structure by analogy)", "solid Ag₂S from the Materials Project", "solid MgS from the Materials Project"]}, "unpaired_electrons": {"0": 1, "-1": 0}}, "ground_state": {"method": "r²SCAN", "program": "our DFT code", "energy_above_hull_meV_per_atom": 0, "magnetic_order": "none"}, "notes_on_the_results": {"notes": ["Aligned by the mean electrostatic potential, HSE06's valence-band top lies 0.48 eV below r²SCAN's, and its conduction-band bottom 0.20 eV above r²SCAN's, whose gap is 1.15 eV with the supercell's settings. Unless it is said below, a deep level stays put while those edges move, so its depth changes by that edge's shift.", "At a charge of 0 the hole has a wide orbital made of the band's own states, so that hole's energy is counted from the valence-band top, and moves with it from r²SCAN to HSE06.", "At a charge of −1, it has 4 S at 2.40 Å, where Ga had 4 S at 2.29 Å. At a charge of 0, with one unpaired electron, it has 4 S at 2.41 Å, where Ga had 4 S at 2.29 Å.", "With the Fermi level at the valence-band top, the formation energy is 2.96 eV at a charge of +3, 2.16 eV at +2 and 1.47 eV at +1. By these runs those charges are never stable, and in a larger cell the defect may not keep them.", "With the Fermi level less than 0.50 eV below the conduction-band bottom its energy is below zero, so it would form until it had pushed the Fermi level back.", "The level (0/−1) is probably shallow, since nearly all of its depth is the correction for the cell's size. Only the nearest neighbours are listed, so longer bonds may be left out."]}, "run_times": {"this_property": ["Our DFT code, r²SCAN single point (8 atoms, 4×4×4 k-mesh): 6 s on 4 vCPUs (AMD EPYC).", "Our DFT code, HSE06 single point (8 atoms, 75 k-points): 30 s on 16 vCPUs (AMD EPYC).", "Our DFT code, r²SCAN single point with band energies (8 atoms, 5×5×5 k-mesh, bands at 4 k-points): 7 s on 4 vCPUs (AMD EPYC).", "Our DFT code, r²SCAN DFPT Γ-point phonons, permittivity and Born charges with their ground state (8 atoms, 128 k-points, 9×9×9 k-mesh for the density and further k-points of its own for the field's response): 80 s on 16 vCPUs (AMD EPYC).", "pydefect, finite-size charge corrections, 18 runs: 2 to 4 s each on 4 vCPUs, summing to 52 s.", "Its runs, timed or not, include those on the perfect crystal, and any on an element, but not those behind its hull of competing phases."]}}